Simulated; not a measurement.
{"formula": "SrBi2O4", "space_group": "C2/m", "property": "point defect", "of": {"defect": "F on O's site", "site": ["O", "4i", 0.3267, 0, 0.5764]}, "method": {"name": "r²SCAN+rVV10 supercell at one k-point, searched from several starting structures in PBEsol, corrected for its size, and set against HSE06's band edges, with the energies of the states that are stable or nearly so from a larger supercell of 140 atoms", "program": "VASP 6.6.1, with our DFT code for the band edges and the permittivity, and pydefect 0.10.1 for the correction", "known_error": "Twenty donors' levels were 0.15 eV from measured ones on average, but the seven deeper than 0.1 eV were 0.4 off and the worst 1.4; formation energies were 0.5 eV off for Schottky and Frenkel pairs, nearly all in halides, and a like calculation of neutral oxygen vacancies was 0.8 eV off; those tests had no larger supercell."}, "notes": ["Only the nearest neighbours are listed, so longer bonds may be left out. An element's sites are numbered in the order in which the structure lists them. In such a compound of Bi, HSE06's gap may be too wide as well as too narrow, and the levels' depths err with it. The edges' error also passes into the formation energies of charged states, and of those with a shallow or localised carrier.", "The remaining notes are on the crystal's structure and ground state.", "Without spin–orbit coupling, a wide gap in r²SCAN+rVV10 of an oxide of Bi is typically within about 10% of the measured edge of absorption.", "With spin–orbit coupling a gap in r²SCAN+rVV10 is usually too narrow, so it needn't be nearer the real one than the gap without."], "values": {"host_band_gap_eV": 3.73, "stable_charges": [1, -1], "transition_levels": [{"charges": "+1/-1", "above_valence_band_eV": 3.14, "below_conduction_band_eV": 0.59}], "formation_energy_with_fermi_level_at_valence_band_top_eV": {"+1": -1.79, "0": 1.46, "-1": 4.5}, "formation_energy_with_fermi_level_in_mid_gap_eV": 0.08, "growth_for_these_energies": {"favours_the_defect": "most", "chemical_potentials_from_elements_at_0_K_eV": {"F": -4.25, "O": -2.24}, "in_equilibrium_with": ["elemental Bi", "solid Bi₂O₃ from the Materials Project", "solid SrF₂ from the Materials Project"]}, "capture_of_a_carrier": {"charge_before": -1, "captures": "hole", "zero_phonon_line_eV": 3.04, "relaxation_energy_eV": 0.64, "mean_phonon_energy_meV": 38, "huang_rhys_factor": 16.8, "classical_barrier_to_nonradiative_capture_eV": 2.27, "emission_peak_if_radiative_eV": 2.4, "emission_width_at_300_K_eV": 0.46}}, "structure": {"cell": {"a": 19.22, "b": 4.328, "c": 5.991, "beta": 93.55}, "sites": [["Sr", "4i", 0.2349, 0, 0.2605], ["Bi", "4i", 0.101, 0, 0.8121], ["Bi", "4i", 0.4248, 0, 0.7258], ["O", "4i", 0.0914, 0, 0.1713], ["O", "4i", 0.2056, 0, 0.8501], ["O", "4i", 0.3267, 0, 0.5764], ["O", "4i", 0.4057, 0, 0.0739]], "relaxed_in": "r²SCAN+rVV10", "starting_structure": "a calculated one from the Materials Project"}, "ground_state": {"method": "r²SCAN+rVV10", "program": "our DFT code", "energy_above_hull_meV_per_atom": 0, "magnetic_order": "none"}, "notes_on_the_results": {"notes": ["Charges from +1 to −1 were calculated, in a supercell of 56 atoms whose images lie 10.5 Å apart. There, at one mean-value k-point, away from Γ, VASP relaxed 41 defect structures with PBEsol, and then, with r²SCAN+rVV10, the best at each charge that the defect held. A relaxation stops, often at its first step in the second functional, once it is predicted to gain under 4 meV more in the first or 8 meV in the second, and that gain is counted. One that runs out of steps may have up to 50 meV left. The size correction (after Kumagai and Oba) uses a static permittivity of 9 to 26 by axis. Each of three sites of O had its own search through the charges. The numbers here are for the site O3, on which the defect costs least in r²SCAN+rVV10, to within 0.05 eV, at a charge of −1. Of the four sites that O has, only three were calculated.", "Aligned by the mean electrostatic potential, HSE06's valence-band top lies 0.52 eV below r²SCAN+rVV10's, and its conduction-band bottom 0.18 eV above r²SCAN+rVV10's, whose gap is 3.03 eV with the supercell's settings. These values leave out spin–orbit coupling, which narrows the ground state's gap by 0.17 eV. Unless it is said below, a deep level stays put while those edges move, so its depth changes by that edge's shift.", "With r²SCAN+rVV10, VASP also relaxed the states that are stable or nearly so in a larger supercell, of 140 atoms whose images lie 14.5 Å apart, and corrected them likewise. That changed their energies by +0.03 eV at +1, −0.03 eV at 0 and −0.04 eV at −1. The results include those changes, while the structures, the relaxation that follows a capture and any other state's energy are the first cell's. Counting from the valence-band top, the first cell alone gave (+1/−1) at 3.18 eV.", "The level (+1/−1) takes more than one electron at once (negative U), and there the charge 0 lies 0.10 eV higher.", "At a charge of +1, it has 1 Bi at 2.32 Å and 3 Sr at 2.57 to 2.77 Å, where O had 1 Bi at 2.04 Å and 3 Sr at 2.51 to 2.68 Å. At a charge of −1, it has 3 Sr at 2.36 to 2.51 Å and 1 O at 2.76 Å, where O had 1 Bi at 2.04 Å, 3 Sr at 2.51 to 2.68 Å and 1 O at 2.93 Å (of which 1 Bi is now 2.89 Å away), and lies 0.4 Å off the site, and one O atom has moved 0.8 Å towards the defect's site.", "At a charge of −1 the defect can capture a hole from the valence-band top, which frees 3.04 eV. The atoms then move, by 3.7 amu^½ Å in mass-weighted distance, and give 0.64 eV to phonons, so the emission peaks at 2.40 eV. Of that relaxation, 0.21 eV is the correction for the cell's size, mostly for the ions' polarisation beyond it. The motion and its forces are only those within the cell. By the forces that set off that motion, the phonons' mean energy is 38 meV, and so the Huang–Rhys factor is 17. That makes the band 0.37 eV wide at half its height in the cold, and 0.46 eV at 300 K. The two states' parabolas cross 2.3 eV up, which is the classical barrier to capture without light. Any error in HSE06's gap passes into these energies. This capture is at the level (0/−1), 3.04 eV above the valence-band top and 0.69 eV below the conduction-band bottom. That isn't among the levels above, since the state at a charge of 0 misses being stable by 0.10 eV where it comes nearest. In that state, with one unpaired electron and 61% of the atoms' spin on one Bi, it has 3 Sr at 2.46 to 2.62 Å, 1 Bi at 2.53 Å and 1 O at 2.79 Å, where O had 1 Bi at 2.04 Å, 3 Sr at 2.51 to 2.68 Å and 1 O at 2.93 Å. Stiff modes rule the phonons' mean energy, so the Huang–Rhys factor is a lower bound. The hole is taken from its band's edge, though by this method it first traps itself in this crystal, by 0.41 eV, which would lower the zero-phonon line by as much. In our tests in GaN, this method's emission peaks were 0.15 to 0.9 eV too low.", "The levels on the other sites are only for information, and are from r²SCAN+rVV10's energies in the first supercell, counted from HSE06's valence-band top. On O2 it costs 0.16 eV more in mid-gap, and has (+1/−1) at 3.17 eV. On O1 it costs 0.52 eV more in mid-gap, and has (+1/−1) at 3.09 eV.", "F₂ and O₂ are taken as no richer than at 1000 K and 1 bar, and all else is at 0 K. With the Fermi level less than 1.79 eV above the valence-band top its energy is below zero, so it would form until it had pushed the Fermi level back. The supercell's shape and volume were held, and the strain around this F reaches its images, so the formation energies may be too high or too low."]}, "run_times": {"this_property": ["Our DFT code, r²SCAN single point, 2 runs (14 atoms): 7 s (36 k-points) and 18 s (160 k-points) on 4 vCPUs (AMD EPYC).", "Our DFT code, r²SCAN single point with band energies (14 atoms, 36 k-points, bands at 94 k-points): 7 s on 16 vCPUs (AMD EPYC).", "Our DFT code, r²SCAN single point with band energies, 3 runs (14 atoms): from 8 s (100 k-points, bands at 4 k-points) to 13 s (36 k-points, bands at 32 k-points) on 4 vCPUs (AMD EPYC), summing to 32 s.", "Our DFT code, HSE06 single point with band energies (14 atoms, 25 k-points, bands at 9 k-points): 52 s on 16 vCPUs (AMD EPYC).", "Our DFT code, r²SCAN DFPT Γ-point phonons, permittivity and Born charges with their ground state (14 atoms, 36 k-points, further k-points of its own for the field's response): 56 s on 4 vCPUs (AMD EPYC 9R45).", "pydefect, finite-size charge corrections, 40 runs: 1 to 6 s each on 4 vCPUs, summing to 1.8 min.", "Its runs, timed or not, include those on the perfect crystal, and any on an element, but not those behind its hull of competing phases."]}}